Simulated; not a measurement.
{"formula": "Ba2SrPuO6", "space_group": "P2_1/c", "property": "electric field gradients and quadrupole couplings", "method": {"name": "r²SCAN+U (U = 1 eV on Pu)", "program": "dft", "known_error": "In our tests on 74 crystals, none a known magnet or with a U, 83 quadrupole couplings lay typically 10% from the measured ones, but small ones can be far off, and in four salts with nearly degenerate d orbitals Fe's Mössbauer splittings were mostly 1.6 to 3 times too large."}, "notes": ["The gradients are for atoms at rest. Vzz is the tensor's principal value of largest size. A coupling is the size of eQVzz/h, for the isotope's tabulated quadrupole moment Q (Stone, IAEA, INDC(NDS)-0833, 2021). A site's number counts its element's sites in the structure's order.", "Spin–orbit coupling is left out, which can move the gradients at and beside Pu. In our tests it moved some heavy elements' by next to nothing, and Bi's in Bi₂Se₃ by over half.", "The gradients are those of the magnetic state, whose order, uneven filling of the orbitals or slight distortion can give a site a gradient or an asymmetry that the structure's symmetry forbids. Where it makes a site's atoms differ, the largest is given. An NQR line leaves out the hyperfine field of that order, which would split it.", "The remaining notes are on the crystal's structure and ground state.", "With spin–orbit coupling a gap in r²SCAN+U is usually too narrow, so it needn't be nearer the real one than the gap without.", "r²SCAN+U can choose the wrong magnetic order, or give one to a crystal that really has none."], "caution": "Some of these results are doubtful; see the notes after them.", "values": {"sites": {"Ba": {"Vzz_1e21_V_per_m2": -7.99, "asymmetry": 0.1, "isotope": "137Ba", "quadrupole_coupling_size_MHz": 45.6, "highest_NQR_line_MHz": 22.8}, "Sr": {"Vzz_1e21_V_per_m2": 1.56, "asymmetry": 0.41, "isotope": "87Sr", "quadrupole_coupling_size_MHz": 11.5, "highest_NQR_line_MHz": 1.89}, "Pu": {"Vzz_1e21_V_per_m2": null}, "O1": {"Vzz_1e21_V_per_m2": 2.88, "asymmetry": 0.37, "Vzz_axis": "towards a neighbouring Pu", "isotope": "17O", "quadrupole_coupling_size_MHz": 1.78, "highest_NQR_line_MHz": 0.522}, "O2": {"Vzz_1e21_V_per_m2": 3.0, "asymmetry": 0.81, "Vzz_axis": "towards a neighbouring Pu", "isotope": "17O", "quadrupole_coupling_size_MHz": 1.86, "highest_NQR_line_MHz": 0.506}, "O3": {"Vzz_1e21_V_per_m2": 2.85, "asymmetry": 0.15, "Vzz_axis": "towards a neighbouring Pu", "isotope": "17O", "quadrupole_coupling_size_MHz": 1.76, "highest_NQR_line_MHz": 0.526}}}, "structure": {"cell": {"a": 6.23, "b": 6.259, "c": 10.737, "beta": 124.93}, "sites": [["Ba", "4e", 0.2558, 0.0328, 0.7497], ["Sr", "2a", 0, 0, 0], ["Pu", "2d", 0.5, 0, 0.5], ["O", "4e", 0.1881, 0.0286, 0.2729], ["O", "4e", 0.2746, 0.6895, 0.039], ["O", "4e", 0.3596, 0.2344, 0.0492]], "relaxed_in": "r²SCAN+U (U = 1 eV on Pu)", "starting_structure": "a calculated one from the Alexandria database"}, "ground_state": {"method": "r²SCAN+U", "program": "dft", "energy_above_hull_meV_per_atom": 0, "magnetic_order": "antiferromagnetic"}, "notes_on_the_results": {"notes": ["In 10²¹ V/m², Vzz comes out as −6.31 (asymmetry 0.91) at Pu. That isn't given as a value, since the f shell may be partly filled, and this calculation can't be relied on for which of its orbitals are filled.", "By Löwdin's projections, O1's p orbital along the axis of Vzz holds 1.53 electrons, and the two across it 1.64 each on average; O2's p orbital along the axis of Vzz holds 1.53 electrons, and the two across it 1.64 each on average; O3's p orbital along the axis of Vzz holds 1.53 electrons, and the two across it 1.64 each on average. These counts move charge from anions to cations, so they compare only between sites with like neighbours, and to about 0.03 electron. In our tests an imbalance of under 0.2 electron followed the gradient poorly.", "Where the asymmetry is near 1, Vzz's sign and axis say little.", "The remaining notes are on the crystal's structure and ground state.", "The ground state's moments on plutonium are the spins alone, without the orbital moments that spin–orbit coupling brings. The real moments on plutonium, and their order, may be quite different, or they may vanish.", "The electrons with a U may settle in several states, and this is the lowest that a search found in this cell.", "The ground state's band edges weren't searched for again with spin–orbit coupling, so its gap with that may be too wide."]}, "run_times": {"this_property": ["r²SCAN+U single point with electric field gradients (40 atoms, 54 k-points, spin-polarised): 1.8 min on 16 vCPUs (Intel Xeon).", "r²SCAN+U single point (40 atoms, 54 k-points, spin-polarised): 46 s on 16 vCPUs (AMD EPYC).", "Together these used 40 vCPU-minutes."]}}